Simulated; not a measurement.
{"formula": "CuCr4VSe8", "space_group": "F-43m", "property": "magnetocrystalline anisotropy and orbital moments", "method": {"name": "r²SCAN with spin–orbit coupling, by second variation with a local stand-in for r²SCAN's exchange–correlation kernel in the spins' response", "program": "dft", "known_error": "Our tests hardly cover such a crystal, and so don't give its error."}, "notes": ["The crystal and its order are cubic, so to second order in the coupling no direction is favoured. The fourth-order constant that is left isn't calculated.", "Orbital moments are means over a site's atoms, within atomic spheres, in second variation, and positive where parallel to the atom's spin.", "The finest k-mesh has 64 points, with 161 empty bands and a smearing of 0.05 eV.", "An element's sites are numbered as they come in the structure.", "The remaining notes are on the crystal's structure and ground state.", "r²SCAN can choose the wrong magnetic order, or give one to a crystal that really has none."], "caution": "Some of these results are doubtful; see the notes after them.", "structure": {"cell": {"a": 10.51}, "sites": [["Cu", "4a", 0, 0, 0], ["Cr", "16e", 0.6281, 0.6281, 0.6281], ["V", "4c", 0.25, 0.25, 0.25], ["Se", "16e", 0.3837, 0.3837, 0.3837], ["Se", "16e", 0.8671, 0.8671, 0.8671]], "relaxed_in": "r²SCAN", "starting_structure": "a calculated one from the Open Quantum Materials Database"}, "values": {"anisotropy_constant_MJ_per_m3": null, "spin_magnetisation_T": 0.56, "orbital_moments_μB": {"spins along a": {"Cu": 0.008, "Cr": -0.005, "V": -0.032, "Se1": 0.004, "Se2": 0.005}}}, "ground_state": {"method": "r²SCAN", "program": "dft", "energy_above_hull_meV_per_atom": 19, "magnetic_order": "ferromagnetic"}, "notes_on_the_results": {"notes": ["These values may be far off, even in sign, since it is an insulator whose V has 2 of one spin's d orbitals, and none of the other's, over 80% full.", "Spin–orbit coupling is added to the collinear state by second variation. In r²SCAN the spin moments within atomic spheres are Cu −0.11, Cr 2.96, V 1.96, Se1 −0.12, Se2 −0.13 μB. Without spin–orbit coupling, and on a rough k-mesh, the gap is about 0.3 eV.", "The remaining notes are on the crystal's structure and ground state.", "Without a U, the gap in r²SCAN of a compound with moments on an open d shell can be several times too narrow."]}, "run_times": {"this_property": ["r²SCAN single point with force-theorem magnetic anisotropy (14 atoms, 4×4×4 k-mesh, spin-polarised): 2.0 min on 4 vCPUs (AMD EPYC)."]}}